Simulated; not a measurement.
{"formula": "Ag2HgSiS4", "space_group": "Pmn2_1", "property": "point defect", "of": {"defect": "Dy on Hg's site"}, "method": {"name": "r²SCAN supercell at one k-point, searched from several starting structures in PBEsol, corrected for its size, and set against HSE06's band edges, with the 4f electrons of Dy held in the core, as many as Dy³⁺ has", "program": "VASP 6.6.1, with our DFT code for the band edges and the permittivity, and pydefect 0.10.1 for the correction", "known_error": "This sort of defect wasn't checked systematically, but donors' levels deeper than 0.1 eV were 0.4 eV from measured ones on average, and anion vacancies' 0.6 eV; any level at which the 4f shell of Dy gains or loses an electron is missing, and so is any charge that needs one; formation energies were 0.5 eV off for Schottky and Frenkel pairs, nearly all in halides, and a like calculation of neutral oxygen vacancies was 0.8 eV off."}, "notes": ["Charges from +1 to −1 were calculated, in a supercell of 48 atoms whose images lie 9.7 Å apart. There, at one mean-value k-point, away from Γ, VASP relaxed eight defect structures with PBEsol, and then, with r²SCAN, the best at each charge that the defect held. A relaxation stops, often at its first step in the second functional, once it is predicted to gain under 4 meV more in the first or 8 meV in the second, and that gain is counted. One that runs out of steps may have up to 50 meV left. The size correction (after Kumagai and Oba) uses a static permittivity of 9.7 to 16.7 by axis.", "Only the nearest neighbours are listed, so longer bonds may be left out.", "The remaining notes are on the crystal's structure and ground state.", "r²SCAN puts Cu's and Ag's filled d levels too high, so such a compound's gap is typically 0.6 to 1.1 eV too narrow, and can close."], "caution": "Some of these results are doubtful; see the notes after them.", "values": {"stable_charges": null, "transition_levels": null, "formation_energy_with_fermi_level_at_valence_band_top_eV": null, "formation_energy_with_fermi_level_in_mid_gap_eV": null}, "structure": {"cell": {"a": 7.665, "b": 7.04, "c": 6.636}, "sites": [["Ag", "4b", 0.2412, 0.1707, 0], ["Hg", "2a", 0, 0.3673, 0.4858], ["Si", "2a", 0, 0.6756, 0.9825], ["S", "2a", 0, 0.3913, 0.8726], ["S", "2a", 0, 0.6852, 0.3037], ["S", "4b", 0.2252, 0.827, 0.8778]], "relaxed_in": "r²SCAN", "starting_structure": "a guess, made by putting other elements into another crystal's structure, and relaxing or resizing it with learned potentials"}, "ground_state": {"method": "r²SCAN", "program": "our DFT code", "energy_above_hull_meV_per_atom": 0, "magnetic_order": "none"}, "notes_on_the_results": {"notes": ["The band edges are HSE06's, by our DFT code, 1.7 eV apart. Aligned by the mean electrostatic potential, HSE06's valence-band top lies 0.50 eV below r²SCAN's, and its conduction-band bottom 0.23 eV above r²SCAN's, whose gap is 0.93 eV with the supercell's settings. These values leave out spin–orbit coupling, which hardly changes the ground state's gap. Unless it is said below, a deep level stays put while those edges move, so its depth changes by that edge's shift.", "The defect's levels aren't settled, since at a charge of −1 the whole cell rearranged. Started from the same rearrangement, the perfect supercell gains nothing that matters in PBEsol, so the rearrangement is the defect's own, and reaches too far for this cell.", "The study goes on without counting those runs of the defect, so none of the numbers below is settled. That leaves no calculated state at a charge of −1, though one there may be stable. It may lie far lower, so any formation energy below may be far too high, and any charge beyond those that were calculated is a guess. As the Fermi level rises through the gap, the defect's charge goes from +1 to 0. (+1/0) is shallow: no deeper state of its electron was found, and a hydrogen-like model with a calculated band mass of 0.22 free-electron masses binds it by roughly 0.018 eV.", "At a charge of +1, it has 4 S at 2.61 to 2.66 Å, where Hg had 4 S at 2.54 to 2.61 Å.", "Formation energy, not settled: 0.75 eV with the Fermi level in mid-gap (−0.08 eV at the valence-band top and 1.56 eV at the conduction-band bottom), under the conditions of growth that favour the defect most, with chemical potentials, counted from the elements at 0 K, of −5.24 eV for Dy and −0.03 eV for Hg, in equilibrium with elemental Ag, solid Ag₁₀Si₃S₁₁ from the Materials Project, solid Ag₈SiS₆ from the Materials Project and solid Dy₄Si₃S₁₂ from the Materials Project. Where the energy is below zero, the defect would form until it had moved the Fermi level.", "At a charge of −1 at least one starting structure didn't settle, or rearranged the whole cell, and is left out. The 4f electrons of Dy are held in the core, so any band edge, level or trapping that they would bring is left out.", "These further numbers aren't settled. A state at a charge of −1 isn't counted, since the whole cell rearranged. If it is counted, then by r²SCAN's own states, at +1 and −1, (+1/−1) lies 0.40 eV below the conduction-band bottom."]}, "run_times": {"this_property": ["Our DFT code, r²SCAN single point (16 atoms, 36 k-points): 14 s on 4 vCPUs (AMD EPYC).", "Our DFT code, HSE06 single point (16 atoms, 54 k-points): 2.8 min on 16 vCPUs (AMD EPYC).", "Our DFT code, r²SCAN single point with band energies (16 atoms, 54 k-points, bands at 4 k-points): 20 s on 4 vCPUs (AMD EPYC).", "Our DFT code, r²SCAN DFPT Γ-point phonons, permittivity and Born charges with their ground state (16 atoms, 72 k-points, 294-point k-mesh for the density and further k-points of its own for the field's response): 4.0 min on 16 vCPUs (AMD EPYC).", "Our DFT code, r²SCAN DFPT Γ-point phonons with their ground state (16 atoms, 250 k-points): 3.8 min on 16 vCPUs (AMD EPYC).", "pydefect, finite-size charge corrections, 13 runs: 2 to 3 s each on 4 vCPUs (AMD EPYC), summing to 31 s.", "Its runs, timed or not, include those on the perfect crystal, and any on an element, but not those behind its hull of competing phases."]}}